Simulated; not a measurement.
{"formula": "NbFeRuGa", "space_group": "F-43m", "property": "Bader charges", "method": {"name": "r²SCAN, with Bader's analysis of the density", "program": "our DFT code", "known_error": "In our tests on over 100 crystals, our DFT code's and VASP's mean charges of an element differed by 0.01 e in the median, and by about 0.3 e at most, in perchlorates, where our DFT code's match a calculation with all the electrons."}, "notes": ["A Bader charge is not an oxidation state: in a salt it's usually smaller, and in an alloy it also counts how the atoms share the space.", "Our own script averages the atoms' charges, and gives any maximum of the density on a bond between two like atoms of a non-metal or metalloid to those atoms.", "The remaining notes are on the crystal's structure and ground state.", "r²SCAN puts the magnetic metals Cr, Fe and Co too low in energy beside many of their compounds, so one that has been made can seem unstable, most of all where that element is among its competing phases.", "r²SCAN can choose the wrong magnetic order, or give one to a crystal that really has none."], "caution": "The crystal's structure or ground state is in some doubt; see the notes after the results.", "values": {"mean_charges_e": {"Nb": 1.19, "Fe": -0.3, "Ru": -1.06, "Ga": 0.16}, "mean_basin_volumes_Å3": {"Nb": 12.7, "Fe": 12.7, "Ru": 17.4, "Ga": 12.4}}, "structure": {"cell": {"a": 6.042}, "sites": [["Nb", "4a", 0, 0, 0], ["Fe", "4c", 0.25, 0.25, 0.25], ["Ru", "4d", 0.75, 0.75, 0.75], ["Ga", "4b", 0.5, 0.5, 0.5]], "relaxed_in": "r²SCAN", "starting_structure": "a calculated one from the Open Quantum Materials Database"}, "ground_state": {"method": "r²SCAN", "program": "our DFT code", "energy_above_hull_meV_per_atom": 98, "magnetic_order": "antiferromagnetic"}, "notes_on_the_results": {"notes": ["The remaining notes are on the crystal's structure and ground state.", "Calculated moments can open a gap as narrow as this crystal's in one that is really a metal, as r²SCAN's do in TaSe₂, though a real gap may also be wider."]}, "run_times": {"this_property": ["Our DFT code, r²SCAN single point with Bader charges, 2 runs (8 atoms, 432 k-points, spin-polarised): 49 to 62 s each on 4 vCPUs (AMD EPYC)."]}}